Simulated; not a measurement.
{"formula": "Ni3CoSe4", "space_group": "P-43m", "property": "magnetic moments under pressure", "method": {"name": "r²SCAN, from cells of slightly less and more volume with the shape and atoms relaxed, at 0 K", "program": "dft", "known_error": "In our tests of r²SCAN on three strongly magnetic metals, the net moment's fall with pressure was within 12% of the measured one in two of them, but three times too small in YFe₂, and in 29 crystals whose d ln m/d ln V was 1 or more, another meta-GGA found no magnetic order in half, and typically differed by a factor of two in the rest."}, "notes": ["The remaining notes are on the crystal's structure and ground state.", "Without a U, r²SCAN can turn an insulating sulfide or selenide with moments into a metal, as r²SCAN did GaV₄S₈ in our tests, though most such metals had no gap in HSE06 either.", "r²SCAN can give a metal moments that are too large, or that the real one lacks, and can choose the wrong order."], "structure": {"cell": {"a": 5.302}, "sites": [["Ni", "3c", 0, 0.5, 0.5], ["Co", "1b", 0.5, 0.5, 0.5], ["Se", "4e", 0.2463, 0.2463, 0.2463]], "relaxed_in": "r²SCAN", "starting_structure": "a calculated one from the Alexandria database"}, "values": {"log_moment_slope_with_log_volume": 0.95, "hydrostatic_bulk_modulus_GPa": 51.9}, "ground_state": {"method": "r²SCAN", "program": "dft", "energy_above_hull_meV_per_atom": 49, "magnetic_order": "ferromagnetic"}, "notes_on_the_results": {"notes": ["With 2% less and more volume (steps of 0.02 in ln V), and the shape and atoms relaxed, in the same magnetic order, the pressure changes by +1.08 and −1.00 GPa, which is a bulk modulus of 51.9 GPa.", "The integral of the spin density's size, which is 0.31 μB per atom, changes by −1.91% when squeezed and by +1.90% when stretched, so d ln m/d ln V is 0.95. The net moment changes by −0.021 and +0.015 μB per formula unit."]}, "run_times": {"this_property": ["r²SCAN relaxation in a fixed cell, 3 runs (8 atoms, 686 k-points, spin-polarised, 3 steps): 17 to 24 s each on 16 vCPUs (AMD EPYC), summing to 59 s."]}}